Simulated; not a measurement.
{"step": "CHC* + O* → C2* + OH*", "face": "Rh(211)", "about": "Part of a network of reactions for the thermal atomic layer deposition of Rh on itself. The slab was cut from the crystal at rev-vdW-DF2's lattice (a = 3.811 Å), and is 8.4 Å thick, with its lowest 50% of atoms held. It has (111) terraces three atoms wide, between (100) steps. In rev-vdW-DF2's tests of this slab with Cl, CO and an adatom, a finer k-mesh than the energies' moved an energy of adsorption by up to 0.02 eV (1.3%), a wider cell (where the site was the same) by 0.006 eV (0.4%), and more held layers by 0.03 eV (1.7%), where the percentages are of those energies' mean size. The clean slab has no moment in rev-vdW-DF2, but r²SCAN+rVV10 has a magnetic state that is 2 meV an atom lower, which isn't used.", "method": "Plane-wave PAW DFT in our DFT code. rev-vdW-DF2 made the structures and vibrations, from starts that learned potentials proposed, and r²SCAN+rVV10, optB88-vdW and RPBE are single points on those structures. optB88-vdW is close kin to rev-vdW-DF2, so their agreement shows little, and RPBE has no dispersion, so it binds large fragments too weakly. A star marks what is adsorbed. Each fragment is alone in its cell on a clean face, where a film that grows is crowded and rough. Energies are electronic, with no zero-point energy unless they say so. The slab is Rh72, with its lowest 36 atoms held, in a cell of 1.07 nm² by 22.5 Å, with a dipole correction. Its k-mesh is 2×2 shifted for structures and 3×3 for energies, which are extrapolated from a Gaussian smearing of 0.2 eV. Each energy had a search for lower electronic states. rev-vdW-DF2's also tested for a magnet, and the other methods have spin only where it found one. Wavenumbers are with the slab held still, so by the reduced mass the stretch of a bond to one of its atoms is too low, by up to about half where that atom is much the lighter. Reactants and products are each at their lowest found, and apart, from runs that aren't among those timed here. Atoms count as bonded within 1.22 times the sum of their covalent radii plus 0.1 Å, and hollows of different stacking aren't told apart.", "search": "The learned potential PET-MAD began 18 scans and 40 guesses with the bonds half made, and refined the lowest, which it also tried at 24 other places. Another learned potential climbed from 32 copies of the lowest tops. DFT tried 4 of the lowest paths, and a lower one may exist. Moves between sites and conformers are taken to be faster than the step. One calculator jumped between all these structures, which is the likely cause of any warning on its trajectory's energy.", "known_errors": ["Against 15 barriers of small molecules on Ru, Rh, Ir and NiAl, derived from measurements (three are those of functionals that match molecular beams, one of them RPBE), the mean absolute error was 0.41 eV (46% of the mean size) in rev-vdW-DF2, 0.50 (55%) in r²SCAN+rVV10, 0.35 (39%) in optB88-vdW and 0.16 (18%) in RPBE. On average rev-vdW-DF2 put the 7 from the gas 0.56 eV (77%) too low, the 5 splittings on the surface 0.29 eV (31%) too low and the 3 recombinations 0.28 eV (22%) too high. In rev-vdW-DF2, 29 differences between them of over 0.2 eV (0.87 on average) were 58% off, and 86% had the right sign. So rev-vdW-DF2 missed our pass mark (0.2 eV and 25%, with differences under 50% off and 85% right in sign). RPBE met it. Trends between faces are barely tested. No measured case had a halogen, a precursor or a large ligand, or was on Mo or a silicide.", "A random 162 steps were searched again on PET-MAD alone, about three times as hard and from another seed. In rev-vdW-DF2 its top was over 0.1 eV lower (about 14% of a typical barrier) in 24, and that much higher in 11. Only 10 of the lower ones were converged saddles that lead to the products, and those were at most 0.5 eV lower.", "As a test of the program alone, VASP made r²SCAN+rVV10 single points on the same structures for 1099 steps of smaller fragments without spin. Its barriers differed from our DFT code's by a mean 0.004 eV (0.6% of their mean size), and by at most 0.03."], "outcome": "The top is a saddle that was converged on DFT's forces, with a negative curvature along its mode. DFT relaxations from its two sides gave the structures before and after it. Those could stop at 0.05 eV/Å, so either may be a shelf and no true minimum.", "top_above_the_reactants_eV": {"rev-vdW-DF2": 2.04, "r²SCAN+rVV10": 2.11, "optB88-vdW": 2.09, "RPBE": 2.18, "range": "0.14 eV, 7% of their mean size (0.07 eV without RPBE)"}, "reaction_energy_eV": {"rev-vdW-DF2": 0.28, "r²SCAN+rVV10": 0.19, "optB88-vdW": 0.31, "RPBE": 0.34, "range": "0.15 eV, 54% of their mean size (0.12 eV without RPBE)", "signs": "agree"}, "rates": {"about": "By transition-state theory, at kT/h over the highest in free energy of the top and the two sides, with no tunnelling, diffusion or count of equivalent paths. Where two fragments meet, a constant is per site, and is to be multiplied by both coverages. The adsorbate's atoms vibrate harmonically on a rigid slab, with imaginary modes and those under 50 cm⁻¹ raised to that, which understates the entropy of what is loosely bound.", "°C": [200, 300, 400], "forward": {"rev-vdW-DF2_zero_point_change_to_the_top_eV": -0.15, "rev-vdW-DF2_prefactor_over_the_top_at_300_°C_per_s": "1.2e+13", "log10_rate_constant_per_s": {"rev-vdW-DF2": [-7.1, -3.5, -1.0], "r²SCAN+rVV10": [-7.9, -4.2, -1.5], "optB88-vdW": [-7.6, -4.0, -1.4], "RPBE": [-8.6, -4.8, -2.1], "range": [1.5, 1.3, 1.1], "range_without_RPBE": [0.8, 0.7, 0.5]}}, "backward": {"rev-vdW-DF2_zero_point_change_to_the_top_eV": -0.15, "rev-vdW-DF2_prefactor_over_the_top_at_300_°C_per_s": "4.4e+12", "log10_rate_constant_per_s": {"rev-vdW-DF2": [-4.5, -1.5, 0.7], "r²SCAN+rVV10": [-6.3, -2.9, -0.6], "optB88-vdW": [-4.7, -1.6, 0.5], "RPBE": [-5.4, -2.2, 0.1], "range": [1.8, 1.4, 1.3], "range_without_RPBE": [1.8, 1.4, 1.3]}}}, "in_rev-vdW-DF2": {"apart": {"CHC*": "C to 3 Rh; C to 2 Rh", "O*": "O to 2 Rh", "C2*": "C to 2 Rh; C to 3 Rh", "OH*": "O to 2 Rh"}, "along_the_path": {"before": {"eV_against_the_top_on_the_structures_mesh": -1.51, "parting_C2–H3_Å": 1.1, "forming_H3–O4_Å": 3.36, "bonded": "C to 4 Rh; C to 2 Rh; O to 2 Rh"}, "top": {"eV_against_the_top_on_the_structures_mesh": 0.0, "parting_C2–H3_Å": 1.44, "forming_H3–O4_Å": 1.28, "bonded": "C to 4 Rh; C to 2 Rh; O to 2 Rh"}, "after": {"eV_against_the_top_on_the_structures_mesh": -1.6, "parting_C2–H3_Å": 3.7, "forming_H3–O4_Å": 0.98, "bonded": "C to 3 Rh (×2); O to 2 Rh"}}, "at_the_top": {"bonds_to_the_slab_Å": {"C1–Rh(s)": [2.04, 2.1, 2.21, 2.28], "C2–Rh(s)": [2.08, 2.1], "O4–Rh(s)": [2.0, 2.01]}, "own_bonds_Å": {"C1–C2": 1.4}, "bader_charge_e": -1.17, "bader_charges_e": {"C1": -0.4, "C2": -0.35, "H3": 0.41, "O4": -0.83}, "work_function_eV": {"clean": 5.15, "with_it": 5.42}, "d_band_centre_of_the_bonded_atoms_when_clean_eV": -1.73, "largest_move_of_a_slab_atom_Å": 0.21, "wavenumbers_cm-1": "1695i 214 228 301 309 393 427 479 551 1049 1148 1374", "structure_Å": "C1 0.00 0.00 0.20; C2 1.34 0.28 0.49; H3 1.84 -0.93 1.09; O4 1.65 -2.19 1.22; Rh(s) -0.60 1.27 -1.36; Rh(s) 1.49 -0.48 -1.46; Rh(s) 0.02 -2.21 0.05; Rh(s) -1.98 -0.47 0.05; Rh(s) 1.83 2.03 -0.52; Rh(s) 2.22 -3.75 0.11"}}, "run_times": ["a search for a fragment's poses with the learned potential PET-MAD (75 atoms): 126 s on 16 vCPUs (AMD EPYC).", "a search for a step's saddles with the learned potential PET-MAD (76 atoms): 287 s on 16 vCPUs (AMD EPYC).", "rev-vdW-DF2 search for a saddle and its ends in our DFT code, with the learned potential PET-MAD choosing the steps, 2 runs (76 atoms): 441 to 772 s each on 16 vCPUs (AMD EPYC).", "rev-vdW-DF2 relaxation of a slab in our DFT code (72 atoms): 34 s on 16 vCPUs (AMD EPYC).", "rev-vdW-DF2 single point on a slab in our DFT code, with a search for lower electronic states, 3 runs (72 to 76 atoms): 15 to 287 s each on 16 vCPUs (AMD EPYC).", "r²SCAN+rVV10 single point on a slab in our DFT code, with a search for lower electronic states, 2 runs (72 to 76 atoms): 139 to 542 s each on 16 vCPUs (AMD EPYC, Intel Xeon).", "optB88-vdW single point on a slab in our DFT code, with a search for lower electronic states, 2 runs (72 to 76 atoms): 33 to 129 s each on 16 vCPUs (AMD EPYC, Intel Xeon).", "RPBE single point on a slab in our DFT code, with a search for lower electronic states, 2 runs (72 to 76 atoms): 38 to 91 s each on 16 vCPUs (AMD EPYC, Intel Xeon).", "searches for saddles and their ends with a learned potential, and not DFT (76 atoms): 14 s on one shared H100.", "rev-vdW-DF2 force constants of an adsorbate by finite differences in our DFT code (76 atoms): 1,180 s on 16 vCPUs (Intel Xeon)."]}